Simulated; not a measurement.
{"formula": "Pr3Zn11", "space_group": "Immm", "property": "phonon-limited electrical resistivity", "method": {"name": "Harmonic phonons and their coupling to the electrons by linear response in r²SCAN, without spin–orbit coupling, and then the Boltzmann equation, whose result our own script scales to the converged plasma energy", "program": "our DFT code", "known_error": "In our tests it gave 0.35 to 1.6 times the measured resistivities of 37 compounds, and typically 0.85 times, but no crystal in those tests has 4f moments."}, "notes": ["The mesh of phonons stands for a supercell 13 Å wide. The electrons' smearing of 0.4 eV, with which the phonons were calculated, can hide a weak charge-density wave. For the sums over the Fermi surface, the phonons and their coupling were interpolated onto a much denser mesh.", "The resistivity that is given without an axis is the inverse of the conductivity's mean over directions, the mean free path is a mean too, and the plasma energy a root mean square.", "The 4f moments of Pr, which would scatter the carriers too, are left out.", "In our tests on 20 superconductors, λ in r²SCAN was typically 1.5 times the value inferred from experiment.", "The remaining notes are on the crystal's structure and ground state.", "Pr is calculated as trivalent, with its 4f electrons held in the core, so their moment and levels are left out. Its PAW file is pslibrary's, regenerated with an added f projector that was set by agreement with VASP."], "caution": "Some of these results are doubtful; see the notes after them.", "structure": {"cell": {"a": 4.445, "b": 8.838, "c": 13.338}, "sites": [["Pr", "2a", 0, 0, 0], ["Pr", "4i", 0, 0, 0.2958], ["Zn", "2d", 0.5, 0, 0.5], ["Zn", "4h", 0, 0.1831, 0.5], ["Zn", "8l", 0, 0.2813, 0.1387], ["Zn", "8l", 0, 0.3588, 0.3439]], "relaxed_in": "r²SCAN", "starting_structure": "a calculated one from the Materials Project"}, "values": {"resistivity_300K_microohm_cm": 66, "resistivity_by_axis_300K_microohm_cm": {"a": 44, "b": 110, "c": 77}, "resistivity_rise_300K_percent_per_K": 0.35, "resistivity_77K_microohm_cm": 14, "resistivity_of_8nm_wire_along_best_of_three_axes_300K_microohm_cm": 60, "current_weighted_mean_free_path_300K_nm": 3.9, "drude_lifetime_300K_fs": 6.7, "electronic_thermal_conductivity_by_wiedemann_franz_300K_W_per_m_K": 11, "plasma_energy_eV": 3.3, "plasma_energy_by_axis_eV": {"a": 4.1, "b": 2.7, "c": 3.1}, "root_mean_square_fermi_speed_1e6_m_per_s": 0.44, "states_of_both_spins_at_fermi_level_per_eV_per_atom": 0.41, "electron_phonon_coupling_lambda": 0.58, "transport_electron_phonon_coupling": 0.61, "phonon_energy_below_which_half_of_the_transport_coupling_lies_meV": 10, "phonon_energy_below_which_half_of_the_resistivity_at_77K_lies_meV": 9.2}, "ground_state": {"method": "r²SCAN", "program": "our DFT code", "energy_above_hull_meV_per_atom": 18, "magnetic_order_without_4f_moments": "none"}, "notes_on_the_results": {"notes": ["The density of states is averaged over much less than 0.1 eV, and a mean over that range differs from it.", "In μΩ cm, the resistivity is 1207 times the transport coupling, λ_tr, over the square of the plasma energy in eV, times 0.98 for how fully 300 K excites the phonons, and times 1.02 for the rest: the current favours the states that scatter least, and the bands change within kT of the Fermi level. The rise with temperature and the value at 77 K are by Ziman's formula, which at 77 K lay 10 to 80% above the full Boltzmann equation in our tests.", "The wire is a square one along a, the best of three directions at right angles, whose walls scatter every electron diffusely. Wires in other directions may differ: in our two tests on cubic metals, they gave up to 7% more in NiAl, and about twice as much in ReO₃.", "The mean free path isn't scaled to the converged plasma energy, and its convergence with the mesh for the Fermi surface wasn't checked. With an eighth of the points on the mesh for the Fermi surface, the resistivity comes out within 1%, and the wire's differs by under 1%. The full mesh's density of states is within 3% of the converged one. The phonons' own mesh wasn't refined. The phonons were calculated directly at none of the wavevectors that would double the primitive cell, so an instability there could be missed."]}, "run_times": {"this_property": ["Our DFT code, r²SCAN single point (14 atoms, 45 k-points): 14 s on 4 vCPUs (Intel Xeon).", "Our DFT code, r²SCAN single point (14 atoms, 400 k-points): 16 s on 16 vCPUs (Intel Xeon).", "Our DFT code, r²SCAN relaxation (14 atoms, 144 k-points, 3 steps): 15 s on 16 vCPUs (Intel Xeon).", "Our DFT code, r²SCAN DFPT electron–phonon coupling with its ground state, Boltzmann resistivity and Eliashberg equations (14 atoms, 72 k-points, 9-point q-mesh, 1,944-point fine k- and q-mesh): 70 min on 60 vCPUs (Intel Xeon).", "Together these used 70 vCPU-hours."]}}